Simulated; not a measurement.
{"formula": "MoO3", "space_group": "Pc", "property": "Seebeck coefficient against doping and temperature", "of": {"carriers": "electrons"}, "method": {"name": "Boltzmann equation at a constant relaxation time, on HSE06's bands with spin–orbit coupling, as our own script fitted them to its levels and r²SCAN's", "program": "The DFT code and BoltzTraP2 26.3.1", "known_error": "In our only tests with gaps over 1 eV in r²SCAN, on three oxides and TiCoSb, whose gaps reach 2.2 eV, it fell short of all 14 measured coefficients, typically by a third."}, "notes": ["BoltzTraP2 interpolated the bands from 480 k-points that symmetry leaves distinct, and misses further points near the edges by about 2 meV.", "Each mass is that of one parabolic band with as many electrons and the same conductivity or Seebeck coefficient.", "The values without an axis are for grains of all orientations side by side. In so low a symmetry the axes are the conductivity's principal ones, which are found anew at each doping and temperature.", "While one sign of carrier conducts, the coefficient depends on how the relaxation time changes with energy, and not on its length. The second set of values has scattering in proportion to the density of states, which in doped crystals missed measurements by more, nearly always falling short, and sometimes had the wrong sign.", "Doping only moves the Fermi level in the static crystal's bands, which is crude at 10²¹ per cm³. Phonon drag and polarons are left out, and whether the crystal can be so doped or so heated isn't calculated.", "The remaining notes are on the crystal's structure and ground state.", "The gap in r²SCAN+rVV10 is typically 20 to 30% too narrow, by our tests."], "caution": "Some of these results are doubtful; see the notes after them.", "structure": {"cell": {"a": 7.474, "b": 5.168, "c": 5.364, "beta": 90.73}, "sites": [["Mo", "2a", 0, 0.2684, 0], ["Mo", "2a", 0.4997, 0.2498, 0.0074], ["O", "2a", 0.0689, 0.452, 0.6666], ["O", "2a", -0.018, 0.0423, 0.2409], ["O", "2a", 0.2742, 0.1612, -0.0282], ["O", "2a", 0.5693, -0.0465, 0.7526], ["O", "2a", 0.4804, 0.548, 1.1624], ["O", "2a", 0.7732, 0.3379, 0.942]], "relaxed_in": "r²SCAN+rVV10", "starting_structure": "a calculated one from the Alexandria database"}, "values": {"net_doping_per_cm3": [1e+18, 1e+19, 1e+20, 1e+21], "seebeck_coefficient_microvolt_per_K": {"300 K": [-668, -470, -276, -112], "600 K": [-762, -564, -367, -180], "900 K": [-807, -609, -411, -217]}, "seebeck_coefficient_with_scattering_by_density_of_states_microvolt_per_K": {"300 K": [-590, -393, -207, -62], "600 K": [-700, -502, -306, -130], "900 K": [-759, -561, -364, -178]}, "seebeck_coefficient_by_axis_microvolt_per_K": {"best conducting": {"300 K": [-655, -458, -264, -107], "600 K": [-756, -558, -362, -180], "900 K": [-808, -610, -412, -220]}, "second": {"300 K": [-658, -460, -267, -124], "600 K": [-776, -578, -380, -184], "900 K": [-810, -612, -414, -216]}, "third": {"300 K": [-701, -502, -307, -107], "600 K": [-755, -557, -360, -175], "900 K": [-802, -604, -406, -213]}}, "conductivity_over_relaxation_time_1e18_per_ohm_m_s": {"300 K": [0.018, 0.18, 1.8, 15], "600 K": [0.014, 0.14, 1.4, 13], "900 K": [0.012, 0.12, 1.2, 11]}, "conductivity_over_relaxation_time_by_axis_1e18_per_ohm_m_s": {"best conducting": {"300 K": [0.025, 0.24, 2.4, 18], "600 K": [0.018, 0.18, 1.8, 16], "900 K": [0.015, 0.15, 1.5, 14]}, "second": {"300 K": [0.016, 0.16, 1.6, 14], "600 K": [0.013, 0.13, 1.3, 13], "900 K": [0.012, 0.12, 1.1, 11]}, "third": {"300 K": [0.014, 0.14, 1.4, 12], "600 K": [0.012, 0.12, 1.2, 11], "900 K": [0.0099, 0.098, 0.98, 9.1]}}, "fermi_level_above_the_conduction_band_bottom_eV": {"300 K": [-0.13, -0.07, -0.01, 0.08], "600 K": [-0.33, -0.21, -0.09, 0.05], "900 K": [-0.55, -0.38, -0.19, 0.0]}, "conductivity_mass_in_electron_masses": {"300 K": [1.6, 1.6, 1.6, 1.9], "600 K": [2.0, 2.0, 2.0, 2.2], "900 K": [2.3, 2.3, 2.3, 2.5]}, "seebeck_mass_in_electron_masses": {"300 K": [3.9, 3.9, 3.9, 4.1], "600 K": [4.0, 4.0, 4.0, 4.0], "900 K": [3.8, 3.8, 3.8, 3.7]}, "highest_power_factor_over_relaxation_time_1e10_W_per_m_K2_s": {"300 K": 20, "600 K": 42, "900 K": 53}, "doping_at_that_power_factor_per_cm3": {"300 K": 6e+20, "600 K": 1e+21, "900 K": 1e+21}, "seebeck_coefficient_at_that_power_factor_microvolt_per_K": {"300 K": -142, "600 K": -180, "900 K": -217}, "gap_of_these_bands_eV": 3.61}, "ground_state": {"method": "r²SCAN+rVV10", "program": "dft", "energy_above_hull_meV_per_atom": 17, "magnetic_order": "none"}, "notes_on_the_results": {"notes": ["The bands are r²SCAN's, corrected by a fit to HSE06's own levels at 41 k-points. Near the edges the fit misses a point that is left out of it by about 4 meV, on average.", "The bands have a gap of 3.61 eV, against a gap of 2.68 eV in r²SCAN with spin–orbit coupling.", "Within 0.3 eV of their bottom, the conduction bands have minima at a point near k = (0.33, 0.33, 0) (2 valleys, in one spin–orbit branch), at a point near k = (0.5, 0.31, 0) (2 valleys, in one spin–orbit branch, 0.07 eV higher), at a point near k = (0, 0.17, 0.15) (4 valleys, in one spin–orbit branch, 0.10 eV higher), at a point near k = (0.42, 0.31, 0) (2 valleys, in one spin–orbit branch, 0.13 eV higher) and further off at other points. Here k is in the reciprocal axes of the conventional cell. Valleys with a barrier of under 15 meV between them count as one. Where the coupling parts the spins, a valley that is named for a point may lie beside it.", "The highest power factor is sought among the dopings of 10¹⁷ to 10²¹ per cm³ that give the coefficient the carriers' own sign, and leave the Fermi level within 0.5 eV of the gap. At 600 and 900 K it is still rising at one of those limits.", "The remaining notes are on the crystal's structure and ground state.", "The crystal's relaxation moved far from the starting structure.", "The crystal's strongest bonds, judged by their lengths, formed layers before its relaxation, and now form a three-dimensional network.", "The crystal lies 17 meV per atom above another structure of this formula, in space group P2_1/c."]}, "run_times": {"this_property": ["r²SCAN single point (16 atoms, 48 k-points): 11 s on 4 vCPUs (AMD EPYC).", "r²SCAN single point (16 atoms, 200 k-points): 14 s on 16 vCPUs (AMD EPYC).", "r²SCAN single point with band energies, 2 runs (16 atoms, 48 k-points): 10 s (bands at 81 k-points) and 15 s (bands at 103 k-points) on 16 vCPUs (AMD EPYC).", "r²SCAN single point with band energies (16 atoms, 48 k-points, bands at 15 k-points): 16 s on 4 vCPUs (AMD EPYC).", "r²SCAN+SOC single point with band energies, 9 runs (16 atoms, 48 k-points): from 13 s (bands at 11 k-points) to 53 s (bands at 99 k-points) on 16 vCPUs, summing to 4.8 min.", "Gaussian-process model of a hybrid's correction to the bands, 3 runs: 4 to 6 s each on 4 vCPUs (AMD EPYC), summing to 14 s.", "HSE06+SOC single point with band energies, 2 runs (16 atoms, 24 k-points, light settings): 2.5 min (bands at 18 k-points) and 5.2 min (bands at 12 k-points) on 16 vCPUs.", "BoltzTraP2, band interpolation and Boltzmann transport (16 atoms, 36 bands, 480 irreducible k-points): 11 s on 4 vCPUs (AMD EPYC).", "BoltzTraP2, band interpolation and search for valleys (16 atoms, 36 bands, 480 irreducible k-points): 4 s on 4 vCPUs (AMD EPYC).", "Together these used 3.5 vCPU-hours."]}}